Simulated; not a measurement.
{"formula": "Ca2(SO4)2·H2O", "space_group": "C2", "property": "orbital make-up of the electronic states", "method": {"name": "r²SCAN, with Löwdin's projections of the states", "program": "our DFT code", "known_error": "In our tests on 61 crystals, our DFT code and VASP agreed within 0.05 eV on a centre and 1 point on a share nine times in ten, but another choice of orbitals often changes a share by 10 to 60% of itself, and typically moves a centre by 0.1 eV, or by 0.3 for an early metal's d and 0.7 for a metal's p."}, "notes": ["Our DFT code projects the states on free atoms' orbitals, made orthogonal by Löwdin's method, and our own script averages over energy, so counts and shares are approximate.", "A shell's centre is the mean energy of the middle 80% of its filled states, over all its element's atoms, and its marks are the means around their 10% and 90% points. Its count includes its share of the bonds, so a formally empty shell has one too.", "What a shell has below the lowest energy that is counted, as in the 2s bands of N, O and F, is left out, so its count can be short.", "Energies are from the valence-band top, and states are counted down to −12 eV. A shell may have gaps between its marks, so its centre is a mean and needn't be a level. Weight in a distant band can pull a mark far out, and the centre too.", "The shares of the highest filled and the lowest empty state are means over any states that are degenerate with them. Those within 0.3 eV can differ, since a flatter band nearby can outweigh that state.", "The empty d shell of Ca is projected on for the shares, and not for the counts.", "The d shell of Ca is wide enough to take in part of the neighbours' states, so its weight in the filled states can be too high.", "The remaining notes are on the crystal's structure and ground state.", "The gap in r²SCAN is typically 20 to 30% too narrow, by our tests."], "caution": "Some of these results are doubtful; see the notes after them.", "values": {"filled_shells": {"H 1s": {"electrons_per_atom": 0.3, "centre_eV": -6.23, "lower_mark_eV": -6.9, "upper_mark_eV": -3.5}, "S 3p": {"electrons_per_atom": 1.2, "centre_eV": -5.93, "lower_mark_eV": -6.4, "upper_mark_eV": -4.2}, "O 2p": {"electrons_per_atom": 5.0, "centre_eV": -2.68, "lower_mark_eV": -6.5, "upper_mark_eV": -0.3}}, "shares_within_0.3_eV_of_the_valence_band_top_percent": {"O 2p": 98, "Ca 3d": 1, "the rest": 1}, "shares_within_0.3_eV_of_the_conduction_band_bottom_percent": {"Ca 3d": 9, "H 1s": 8, "O 2p": 4, "the rest": 78}, "shares_of_the_highest_filled_state_percent": {"O 2p": 98, "Ca 3d": 1, "the rest": 1}, "shares_of_the_lowest_empty_state_percent": {"H 1s": 8, "Ca 3d": 7, "O 2p": 3, "the rest": 83}}, "structure": {"cell": {"a": 17.467, "b": 6.92, "c": 12.016, "beta": 133.63}, "sites": [["Ca", "2a", 0, 0, 0], ["Ca", "2b", 0, 0.5063, 0.5], ["Ca", "4c", 0.1622, 0.1624, 0.8789], ["Ca", "4c", 0.1645, 0.7088, 0.4004], ["H", "4c", 0.0283, 0.4259, 0.9716], ["H", "4c", 0.2363, 0.8764, 0.7885], ["H", "4c", 0.1752, 0.0159, 0.6497], ["S", "4c", 0.0795, 0.6703, 0.8544], ["S", "4c", 0.0862, 0.1907, 0.3626], ["S", "4c", 0.2473, 0.5053, 0.748], ["O", "2a", 0, 0.342, 0], ["O", "4c", 0.0113, 0.6754, 0.6851], ["O", "4c", 0.0089, 0.7161, 0.8788], ["O", "4c", 0.0127, 0.11, 0.2056], ["O", "4c", 0.0218, 0.2451, 0.3952], ["O", "4c", 0.1279, 0.4794, 0.9197], ["O", "4c", 0.1476, 0.3553, 0.3801], ["O", "4c", 0.1653, 0.8145, 0.9303], ["O", "4c", 0.1658, 0.0404, 0.4747], ["O", "4c", 0.1925, 0.9911, 0.7441], ["O", "4c", 0.1704, 0.3893, 0.7341], ["O", "4c", 0.1791, 0.8809, 0.2421], ["O", "4c", 0.1875, 0.127, 0.1122], ["O", "4c", 0.1836, 0.6282, 0.6085]], "relaxed_in": "r²SCAN", "starting_structure": "a measured one from the Crystallography Open Database"}, "ground_state": {"method": "r²SCAN", "program": "our DFT code", "energy_above_hull_meV_per_atom": 9, "magnetic_order": "none"}, "notes_on_the_results": {"notes": ["The rest of the states lies in shells that aren't named, such as most elements' outer s, or in no orbital, as between the atoms. At the conduction-band bottom it is so large that the named shells are a poor description. Most metals' empty p shells aren't projected on, so their neighbours' counts and shares take in part of that weight."]}, "run_times": {"this_property": ["Our DFT code, r²SCAN single point with density of states, 2 runs (45 atoms, 4×4×4 k-mesh, 9×9×9 k-mesh for the density of states): 3.7 to 4.8 min each on 16 vCPUs (AMD EPYC).", "Of these, the runs added for the analysis of the shells (methods run: r²SCAN) used 60 vCPU-minutes.", "Of these, the runs added for the analysis of the band edges (methods run: r²SCAN) used 78 vCPU-minutes.", "A calculation may also rest on runs that weren't added for it."]}}